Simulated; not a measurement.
{"formula": "Ti2RuB2", "space_group": "P4/mbm", "property": "optical response and colour of a metal", "method": {"name": "r²SCAN", "program": "dft", "known_error": "In our tests on 21 metals, its reflectance near 633 nm missed the measured one by 4 percentage points in the median, but by 19 to 28 in copper, TiN and AuAl₂, and in an earlier test by 38 in VN."}, "notes": ["The spectrum is that of independent particles, without local fields or spin–orbit coupling. The free electrons' damping isn't calculated, but taken as 0.1 eV. The transitions between bands are smeared by 0.1 eV, and their lifetimes, which would smooth peaks and dips, are left out.", "A reflectance is a flat surface's at normal incidence, and the colour is that of its mirror reflection in daylight. They and ε are means over polarisations. The film is free-standing and has that mean ε, and the sunlight is AM1.5G. The sphere is far smaller than the wavelength, and a value for a range is a mean over photon energy.", "The lowest plasmon is taken as the first energy at which ε₁ rises through zero with an ε₂ under 2, or under 5 if that zero is sharp. The strongest peak of energy loss can lie far higher. Over 8 eV ε₁ often grazes zero, so the plasmon can be many eV wide, and another zero could have counted. Its energy hasn't been tested against measurement."], "values": {"unscreened_plasma_energy_of_free_electrons_eV": 2.21, "least_unscreened_plasma_energy_over_polarisations_eV": 1.88, "polarisation_of_plasmon_and_onset": "along c", "lowest_plasmon_eV": 11.93, "interband_onset_eV": null, "reflectance_percent": {"450 nm": 56, "550 nm": 54, "633 nm": 57, "650 nm": 57}, "permittivity_at_633_nm": {"ε1": 11, "ε2": 24}, "interband_ε2": {"0.5 eV": 44, "0.75 eV": 40, "1 eV": 34, "1.25 eV": 35, "1.5 eV": 28, "2 eV": 23, "3 eV": 23, "5 eV": 12}, "colour_CIELAB": {"L*": 79, "a*": 1, "b*": -1, "C*": 1}, "sunlight_absorbed_by_an_opaque_piece_percent": 43, "daylight_through_a_10_nm_film_percent": 17, "width_of_hyperbolic_range_eV": 0.0, "absorption_of_a_small_sphere_in_water_um2_per_um3": {"400 to 700 nm": 9.3, "700 to 1350 nm": 2.9}, "mean_interband_ε2_from_800_to_2500_nm": 36}, "structure": {"cell": {"a": 5.848, "c": 3.182}, "sites": [["Ti", "4g", 0.1777, 0.6777, 0], ["Ru", "2b", 0, 0, 0.5], ["B", "4h", 0.3908, 0.8908, 0.5]], "relaxed_in": "r²SCAN", "starting_structure": "a calculated one from the Alexandria database"}, "ground_state": {"method": "r²SCAN", "program": "dft", "energy_above_hull_meV_per_atom": 48, "magnetic_order": "none"}, "notes_on_the_results": {"notes": ["The free electrons' plasma energy is 2.21 eV (1.9 across c and 2.8 along c). The plasmon is given for light polarised along c, where the crystal conducts best. That polarisation's ε₁ first rises through zero at 0.25 eV, but with an ε₂ of 91 that is too damped to count as a plasmon. The lowest zero that is sharp, or has little loss, is the plasmon at 11.93 eV.", "Up to 8 eV, the mean ε₂ of the transitions between bands has local peaks of 45 at 0.6 eV and 30 at 2.6 eV. For light polarised along c, the ε₂ of the transitions between bands is already over 1 at 0.3 eV, the lowest energy that is looked at, so no onset is given. A clear window, in which it stays under 1 just above the plasmon, is looked for only where the plasmon lies under 5 eV.", "At 633 nm, by axis, ε is 21 + 24i across c and −11 + 23i along c. Depending on the polarisation, it reflects 52% across c and 66% along c, a contrast of 13 points by the unrounded values.", "The absorption of a small sphere of it in water has no strong, clear peak between 0.5 and 5 eV, but rises to 46 μm² per μm³ by 5 eV. The sphere's plasmon needs ε₁ near −3.5 and a small ε₂.", "From 1.39 eV to 2.74 eV, ε₁ is negative for one polarisation and positive for another, and that is the widest of several such stretches. But to count as hyperbolic it has to be larger in size than ε₂ in both, and no such range is 0.05 eV wide. Within that stretch it comes nearest at 1.96 eV, where ε is 21 + 24i across c and −11 + 23i along c."]}, "run_times": {"this_property": ["r²SCAN single point with independent-particle optics (10 atoms, 576 k-points, 288-point k-mesh for the optics, 115 bands, k·p interpolation between the k-points): 34 s on 4 vCPUs (AMD EPYC)."]}}